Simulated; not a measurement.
{"formula": "Ag3Bi3SnS8", "space_group": "R-3m", "property": "effective masses", "method": {"name": "r²SCAN without spin–orbit coupling or phonons, as the bare bands' conductivity masses, averaged over each edge's carriers at 300 K", "program": "The DFT code and BoltzTraP2 26.3.1", "known_error": "Without spin–orbit coupling, masses in compounds of Tl, Pb, Bi, Po or At can be far off, and in our tests on two lead chalcogenides were about four times the measured ones or more."}, "notes": ["A carrier's mass is the harmonic mean over directions.", "The distance to the next band is the least at one k-point, among the states within 0.1 eV of the edge.", "Spin–orbit coupling on its heavy atoms can change the masses markedly.", "Coordinates of k are in the reciprocal axes of the conventional cell.", "The remaining notes are on the crystal's structure and ground state.", "r²SCAN puts Cu's and Ag's filled d levels too high, so such a compound's gap is typically 0.6 to 1.1 eV too narrow, and can close.", "With spin–orbit coupling a gap in r²SCAN is usually too narrow, so it needn't be nearer the real one than the gap without."], "values": {"electron_mass_mₑ": 0.64, "electron_masses_by_direction_mₑ": {"in the ab plane": 0.49, "along c": 1.6}, "electron_density_of_states_mass_mₑ": 0.81, "effective_density_of_conduction_states_at_300_K_per_cm3": 1.8e+19, "conduction_bottom_at": "Γ", "distance_to_the_next_conduction_band_eV": 0.28, "hole_mass_mₑ": 0.37, "hole_masses_by_direction_mₑ": {"in the ab plane": 0.32, "along c": 0.55}, "hole_density_of_states_mass_mₑ": 1.2, "effective_density_of_valence_states_at_300_K_per_cm3": 3.1e+19, "valence_top_at": "zone-boundary point k = (0, 0.5, 1)", "distance_to_the_next_valence_band_eV": 0.09}, "structure": {"cell": {"a": 7.962, "c": 19.09}, "sites": [["Ag", "9d", 0.5, 0, 0.5], ["Bi", "9e", 0.5, 0, 0], ["Sn", "3a", 0, 0, 0], ["S", "6c", 0, 0, 0.2481], ["S", "18h", 0.1522, 0.8478, 0.0801]], "relaxed_in": "r²SCAN", "starting_structure": "a calculated one from the Alexandria database"}, "ground_state": {"method": "r²SCAN", "program": "dft", "energy_above_hull_meV_per_atom": 8, "magnetic_order": "none"}, "run_times": {"this_property": ["r²SCAN single point with band energies (15 atoms, 4×4×4 k-mesh, bands at 28 k-points): 20 s on 4 vCPUs (AMD EPYC).", "r²SCAN single point with band energies, 5 runs (15 atoms, 4×4×4 k-mesh): from 13 s (bands at 171 k-points) to 34 s (bands at 320 k-points) on 16 vCPUs (AMD EPYC), summing to 1.8 min.", "BoltzTraP2, band interpolation and Boltzmann transport (15 atoms, 5 bands, 685 irreducible k-points): 16 s on 4 vCPUs (AMD EPYC).", "Together these used 31 vCPU-minutes."]}}